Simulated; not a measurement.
{"formula": "KBaGaTe3", "space_group": "Cmcm", "property": "Bader charges", "method": {"name": "r²SCAN+rVV10, with Bader's analysis of the density", "program": "our DFT code", "known_error": "In our tests on over 100 crystals, our DFT code's and VASP's mean charges of an element differed by 0.01 e in the median, and by about 0.3 e at most, in perchlorates, where our DFT code's match a calculation with all the electrons."}, "notes": ["A Bader charge is not an oxidation state: in a salt it's usually smaller, and in an alloy it also counts how the atoms share the space.", "Our own script averages the atoms' charges, and gives any maximum of the density on a bond between two like atoms of a non-metal or metalloid to those atoms.", "The values leave out spin–orbit coupling.", "The remaining notes are on the crystal's structure and ground state.", "Without spin–orbit coupling, a narrow gap in r²SCAN+rVV10 of a compound of Sb, Te, Hg or Tl can be too wide as well as too narrow."], "values": {"mean_charges_e": {"K": 0.81, "Ba": 1.41, "Ga": 0.61, "Te": -0.94}, "mean_basin_volumes_Å3": {"K": 23.1, "Ba": 29.3, "Ga": 19.0, "Te": 52.5}}, "structure": {"cell": {"a": 4.573, "b": 14.918, "c": 13.42}, "sites": [["K", "4c", 0, 0.2626, 0.25], ["Ba", "4a", 0, 0, 0], ["Ga", "4c", 0, 0.5594, 0.25], ["Te", "4c", 0, 0.9467, 0.25], ["Te", "8f", 0, 0.3458, 0.5888]], "relaxed_in": "r²SCAN+rVV10", "starting_structure": "a calculated one from the Open Quantum Materials Database"}, "ground_state": {"method": "r²SCAN+rVV10", "program": "our DFT code", "energy_above_hull_meV_per_atom": 75, "magnetic_order": "none"}, "run_times": {"this_property": ["Our DFT code, r²SCAN+rVV10 single point with Bader charges (12 atoms, 96 k-points): 85 s on 4 vCPUs (Intel Xeon)."]}}